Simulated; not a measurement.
{"formula": "TiS2", "space_group": "P-3m1", "property": "a calculation that gave no result", "of": "relaxed structure and ground state", "method": {"name": "AM05", "program": "VASP 6.6.1", "in_general": "The crystal is relaxed with density functional theory in VASP, a plane-wave PAW code, using AM05, a GGA functional, with spin. DFT starts from a learned potential's guess (PET-MAD or PET-OMat) where that lies near the starting structure, and from the starting structure too where the guess goes far. A few collinear magnetic orders are tried wherever a moment survives, and the relaxation keeps the starting symmetry unless such an order lowers it. All this is at 0 K, for perfectly ordered crystals, without zero-point energy, spin–orbit coupling, a Hubbard U or long-range dispersion forces. VASP gives the energies, forces and stresses, and our own optimiser moves the atoms and the cell, with the stress corrected for the finite cutoff."}, "notes": ["Its times may leave out other runs that it had begun."], "structure": {"relaxed_in": null, "starting_structure": "a measured one from the Crystallography Open Database", "before_relaxation": {"space_group": "P-3m1", "cell": {"a": 3.412, "c": 5.695}, "sites": [["Ti", "1a", 0, 0, 0], ["S", "2d", "1/3", "2/3", 0.25]]}}, "notes_on_the_results": {"notes": ["The electrons did not reach self-consistency."]}, "run_times": {"this_calculation": ["VASP, AM05 single point (3 atoms, 81 k-points, spin-polarised, light settings): 25 s on 16 vCPUs (AMD EPYC).", "The learned potential PET-OMat, finite-difference Hessian to precondition DFT's relaxation, 4 runs (3 atoms): 7 to 8 s each on 4 vCPUs (Intel Xeon), summing to 29 s.", "VASP, AM05 relaxation, 3 runs (3 atoms): from 3.5 min (375 k-points, 12 steps) to 14 min (243 k-points, 10 steps) on 16 vCPUs (AMD EPYC), summing to 30 min.", "VASP, AM05 single point, with its SCF unconverged, 2 runs (3 atoms, 400 k-points, spin-polarised, light settings): 7.5 to 8.9 min each on 16 vCPUs (AMD EPYC).", "VASP, check of an input that wasn't run, unfinished, 2 runs: 1 to 3 s each on 16 vCPUs (AMD EPYC).", "VASP, AM05 relaxation, with its SCF unconverged, 2 runs (3 atoms, 1,458 k-points): 7.9 to 11 min each on 16 vCPUs (AMD EPYC).", "Together these used 18 vCPU-hours."]}}